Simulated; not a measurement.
{"formula": "PdSnS", "space_group": "P2_13", "property": "elastic stiffness", "method": {"name": "r²SCAN, from the stresses under strains of about 1% with the atoms relaxed, at 0 K", "program": "dft", "known_error": "In our tests of r²SCAN on semiconductors and insulators without moments, the bulk modulus was typically 6% from the measured one (167 crystals), and the shear modulus 4%, mostly too high (57). The strained cells have tetrahedra with Blöchl's correction."}, "notes": ["The constants are the independent ones, in Voigt's notation.", "The first three moduli are a polycrystal's, as Hill's means of Reuss's and Voigt's bounds, and they give the sound speeds and the Debye temperature. The hydrostatic bulk modulus is a single crystal's, in the limit of zero pressure. The minimum conductivity is Cahill's estimate of what vibrations alone would carry in the same solid fully disordered, at high temperature, and isn't the crystal's.", "An elastically stable crystal can still have unstable vibrations.", "The values leave out spin–orbit coupling."], "caution": "The crystal's structure or ground state is in some doubt; see the notes after the results.", "values": {"bulk_modulus_GPa": 104, "shear_modulus_GPa": 49.6, "young_modulus_GPa": 128, "poisson_ratio": 0.29, "elastically_stable": true, "elastic_constants_GPa": {"C11": 184, "C12": 63.4, "C44": 43.6}, "density_g_per_cm3": 7.26, "hydrostatic_bulk_modulus_GPa": 104, "bulk_modulus_bounds_GPa": [104, 104], "shear_modulus_bounds_GPa": [49.0, 50.3], "universal_anisotropy_index": 0.13, "bulk_over_shear_modulus": 2.09, "young_moduli_along_x_y_z_GPa": [152, 152, 152], "linear_compressibilities_along_x_y_z_per_TPa": [3.22, 3.22, 3.22], "longitudinal_sound_speed_km_per_s": 4.83, "transverse_sound_speed_km_per_s": 2.61, "mean_sound_speed_km_per_s": 2.92, "debye_temperature_K": 322, "minimum_lattice_thermal_conductivity_W_per_m_K": 0.77}, "structure": {"cell": {"a": 6.172}, "sites": [["Pd", "4a", 0.0109, 0.0109, 0.0109], ["Sn", "4a", 0.3845, 0.3845, 0.3845], ["S", "4a", 0.6215, 0.6215, 0.6215]], "relaxed_in": "r²SCAN", "starting_structure": "a calculated one, made by putting other elements into a structure from the Materials Project or the Crystallography Open Database and relaxing it with the learned potential PET-OMat"}, "ground_state": {"method": "r²SCAN", "program": "dft", "energy_above_hull_meV_per_atom": 0, "magnetic_order": "none"}, "notes_on_the_results": {"notes": ["The remaining notes are on the crystal's structure and ground state.", "Learned potentials relaxed some other structures of this formula and put them higher, and DFT didn't calculate them, so one may still be lower.", "In r²SCAN, a gap as narrow as this crystal's is often half the real one, or less."]}, "run_times": {"this_property": ["r²SCAN relaxation in a fixed cell for the elastic constants, 2 runs (12 atoms, 11×11×11 k-mesh, 4 steps): 75 to 78 s each on 16 vCPUs (AMD EPYC)."]}}